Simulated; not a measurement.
{"formula": "LaIrCuSi2", "space_group": "I-4m2", "property": "electric field gradients and quadrupole couplings", "method": {"name": "r²SCAN", "program": "dft", "known_error": "These runs use's own PAW data, which differ from the ground state's."}, "notes": ["The gradients are for atoms at rest. Vzz is the tensor's principal value of largest size. A coupling is the size of eQVzz/h, for the isotope's tabulated quadrupole moment Q (Stone, IAEA, INDC(NDS)-0833, 2021).", "Spin–orbit coupling is left out, which can move the gradients at and beside Ir. In our tests it moved some heavy elements' by next to nothing, and Bi's in Bi₂Se₃ by over half."], "caution": "Some of these results are doubtful; see the notes after them.", "structure": {"cell": {"a": 4.151, "c": 10.111}, "sites": [["La", "2a", 0, 0, 0], ["Ir", "2c", 0, 0.5, 0.25], ["Cu", "2d", 0, 0.5, 0.75], ["Si", "4e", 0, 0, 0.3735]], "relaxed_in": "r²SCAN", "starting_structure": "a calculated one from the Open Quantum Materials Database"}, "values": {"sites": {"La": {"Vzz_1e21_V_per_m2": -3.74, "asymmetry": 0.0, "isotope": "139La", "quadrupole_coupling_size_MHz": 18.6, "highest_NQR_line_MHz": 3.99}, "Ir": {"Vzz_1e21_V_per_m2": -17.3, "asymmetry": 0.0, "Vzz_axis": "along c", "isotope": "191Ir", "quadrupole_coupling_size_MHz": 342, "highest_NQR_line_MHz": 171}, "Cu": {"Vzz_1e21_V_per_m2": 2.6, "asymmetry": 0.0, "isotope": "63Cu", "quadrupole_coupling_size_MHz": 13.8, "highest_NQR_line_MHz": 6.91}, "Si": {"Vzz_1e21_V_per_m2": -2.61, "asymmetry": 0.8}}}, "ground_state": {"method": "r²SCAN", "program": "dft", "energy_above_hull_meV_per_atom": 91, "magnetic_order": "none"}, "notes_on_the_results": {"notes": ["By Löwdin's projections in the DFT code, Ir's d orbitals hold 8.13 electrons, and dxy + dx²−y² − (dxz + dyz)/2 − dz² is −0.09, with z along the axis of Vzz. These counts move charge from anions to cations, so they compare only between sites with like neighbours, and to about 0.03 electron. A positive imbalance makes Vzz more positive, but uneven p orbitals, which aren't counted, often outweigh it.", "The gradient at Ir is less sure than the known error says.", "At La, Cu and Si, a coarser mesh of k-points may change the gradient by up to a quarter, or by 0.04 × 10²¹ V/m² where it is small."]}, "run_times": {"this_property": ["r²SCAN single point with electric field gradients (5 atoms, 4,608 k-points): 24 s on 4 vCPUs (Intel Xeon).", "r²SCAN single point with electric field gradients on a coarser k-mesh as a check (5 atoms, 2,025 k-points): 19 s on 4 vCPUs (Intel Xeon).", "r²SCAN single point (5 atoms, 972 k-points): 13 s on 4 vCPUs (Intel Xeon).", "Together these used 3.7 vCPU-minutes."]}}